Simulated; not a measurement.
{"formula": "NiSbF", "space_group": "Pmn2_1", "property": "magnetic ground state among collinear orders", "method": {"name": "r²SCAN", "program": "dft", "known_error": "On oxides and halides that come out as metals without a U in our tests, it told rightly whether a magnet has a net moment or is an antiferromagnet in 25 of 44, and gave moments to 32 of 38 that have no magnetic order. Its competing phases and elements may have used any of our builds. Put on one zero, their energies agreed within 0.13 meV per atom in nine of ten, but about one magnetic run in fifty ended in another state."}, "notes": ["The moments are spins alone, and a site's is that within a sphere whose radius is about 0.4 of its atom's shortest bond.", "The values with spin–orbit coupling rest on a further run, with no atom moved and the spins started along c. All the others leave it out.", "Plain r²SCAN's moments in the antiferromagnetic metals that we tested were about right where the measured ones are large, but 1 to 2 μB too high where those are about 2 μB or less. Plain r²SCAN also gives moments, small or large, to many metals that have no magnetic order.", "Without a U, r²SCAN can turn an insulating oxide or halide with moments into a metal."], "caution": "Some of these results are doubtful; see the notes after them.", "structure": {"cell": {"a": 3.547, "b": 6.05, "c": 4.73}, "sites": [["Ni", "2a", 0, 0.1865, 0], ["Sb", "2a", 0, 0.5724, 0.2392], ["F", "2a", 0, -0.054, 0.7081]], "relaxed_in": "r²SCAN", "starting_structure": "a calculated one from the Open Quantum Materials Database"}, "values": {"magnetic_order": "antiferromagnetic", "kind_of_order_is_decided_in_this_method": true, "net_moment_μB_per_formula_unit": 0.0, "site_moments_μB": {"Ni": [1.09, -1.09], "Sb": [0.04, -0.04]}, "with_spin_orbit": {"sizes_of_spin_moments_μB": {"Ni": 1.09}}, "without_it_on_the_same_k_points": {"sizes_of_spin_moments_μB": {"Ni": 1.09}}, "list_of_orders": [{"order": "the ground state's order (spins opposed in none of the Ni–Ni pairs at 3.53 Å, all at 3.74 Å, none at 4.70 Å, all at 4.74 Å and none at 6.03 Å)", "energy_meV_per_magnetic_atom": -28}, {"order": "spins opposed in none of the Ni–Ni pairs at 3.53 Å, none at 3.74 Å, none at 4.70 Å, all at 4.74 Å and all at 6.03 Å", "energy_meV_per_magnetic_atom": -17.5}, {"order": "spins opposed in none of the Ni–Ni pairs at 3.53 Å, all at 3.74 Å, none at 4.70 Å, none at 4.74 Å and all at 6.03 Å", "energy_meV_per_magnetic_atom": -5.1}, {"order": "parallel spins", "energy_meV_per_magnetic_atom": 0}, {"order": "spins opposed in all of the Ni–Ni pairs at 3.53 Å, half at 3.74 Å, all at 4.70 Å, half at 4.74 Å and none at 6.03 Å", "energy_meV_per_magnetic_atom": 6.6}]}, "ground_state": {"method": "r²SCAN", "program": "dft", "energy_above_hull_meV_per_atom": 446}, "notes_on_the_results": {"notes": ["By their coarse meshes of k-points, the list's energies can be several meV off.", "The crystal's relaxation moved far from the starting structure.", "Spins are parallel out to 3.55 Å, and opposed in all of the Ni–Ni pairs at 3.72 Å and in none at 4.73 Å. The spins form alternating (001) layers, 2.4 Å apart.", "This is the lowest state found from 11 collinear starts. The list's distances and energies, per Ni, are from rougher runs with fewer k-points, on the structure relaxed from parallel spins. With the two compared states relaxed and with the full k-points, this state lies 34 meV per Ni below parallel spins. The list leaves out further states, from +2.6 up."]}}